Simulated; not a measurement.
{"formula": "EuF3", "space_group": "Pnma", "property": "orbital make-up of the electronic states", "method": {"name": "r²SCAN, with Löwdin's projections of the states", "program": "our DFT code", "known_error": "In our tests on 61 crystals, our DFT code and VASP agreed within 0.05 eV on a centre and 1 point on a share nine times in ten, but another choice of orbitals often changes a share by 10 to 60% of itself, and typically moves a centre by 0.1 eV, or by 0.3 for an early metal's d and 0.7 for a metal's p."}, "notes": ["Our DFT code projects the states on free atoms' orbitals, made orthogonal by Löwdin's method, and our own script averages over energy, so counts and shares are approximate.", "A shell's centre is the mean energy of the middle 80% of its filled states, over all its element's atoms, and its marks are the means around their 10% and 90% points. Its count includes its share of the bonds, so a formally empty shell has one too.", "What a shell has below the lowest energy that is counted, as in the 2s bands of N, O and F, is left out, so its count can be short.", "Energies are from the valence-band top, and states are counted down to −12 eV. A shell may have gaps between its marks, so its centre is a mean and needn't be a level. Weight in a distant band can pull a mark far out, and the centre too.", "The shares of the highest filled and the lowest empty state are means over any states that are degenerate with them. Those within 0.3 eV can differ, since a flatter band nearby can outweigh that state.", "The rest of the states lies in shells that aren't named, such as most elements' outer s, or in no orbital, as between the atoms. Most metals' empty p shells aren't projected on, so their neighbours' counts and shares take in part of that weight.", "The d shell of Eu is wide enough to take in part of the neighbours' states, so its weight in the filled states can be too high.", "These states are calculated without spin–orbit coupling, which would split Eu 4f.", "The remaining notes are on the crystal's structure and ground state.", "r²SCAN puts Eu's filled 4f levels too high, which narrows the gap of a compound of divalent Eu or closes it, and its volume can be 5% too small. It also binds trivalent Eu too weakly, by about 0.6 eV for each Eu atom beyond its usual error, in our test against measurement.", "Beside the open 4f shell of trivalent Ce, Eu or Yb, the gap in r²SCAN usually opens at the 4f levels, and was 4 to 8 times too narrow in our tests on five oxides.", "r²SCAN can choose the wrong magnetic order, or give one to a crystal that really has none."], "caution": "The crystal's structure or ground state is in some doubt; see the notes after the results.", "values": {"filled_shells": {"Eu 5d": {"electrons_per_atom": 0.9, "centre_eV": -3.37, "lower_mark_eV": -4.2, "upper_mark_eV": -2.1}, "Eu 4f": {"electrons_per_atom": 6.1, "centre_eV": -0.68, "lower_mark_eV": -1.8, "upper_mark_eV": -0.1}, "F 2p": {"electrons_per_atom": 5.5, "centre_eV": -2.49, "lower_mark_eV": -3.8, "upper_mark_eV": -1.3}}, "shares_within_0.3_eV_of_the_valence_band_top_percent": {"Eu 4f": 91, "F 2p": 7, "the rest": 1}, "shares_within_0.3_eV_of_the_conduction_band_bottom_percent": {"Eu 4f": 94, "F 2p": 5, "the rest": 1}, "shares_of_the_highest_filled_state_percent": {"Eu 4f": 83, "F 2p": 15, "Eu 5d": 1, "the rest": 1}, "shares_of_the_lowest_empty_state_percent": {"Eu 4f": 96, "F 2p": 2, "Eu 5d": 1, "the rest": 1}, "other_spins_edge_below_the_valence_band_top_eV": 1.13, "other_spins_edge_above_the_conduction_band_bottom_eV": 3.74, "top_and_bottom_have_opposite_spins": false}, "structure": {"cell": {"a": 6.64, "b": 7.017, "c": 4.368}, "sites": [["Eu", "4c", 0.133, 0.25, 0.0642], ["F", "4c", 0.4817, 0.25, 0.9267], ["F", "8d", 0.1652, 0.5657, 0.8961]], "relaxed_in": "r²SCAN", "starting_structure": "a measured one from the Crystallography Open Database"}, "ground_state": {"method": "r²SCAN", "program": "our DFT code", "energy_above_hull_meV_per_atom": 0, "magnetic_order": "ferromagnetic", "kind_of_order_is_decided_in_this_method": false}, "notes_on_the_results": {"notes": ["The remaining notes are on the crystal's structure and ground state.", "Its Eu has a moment of about 6 μB, which marks it as trivalent, or nearly so. The real trivalent ion has no moment in its ground state, since its orbital moment, which is left out here, cancels its spin. r²SCAN also puts its one empty majority-spin 4f level at or just above the Fermi level, which closes any real gap or makes it far too narrow.", "The magnetic order is undecided, since the lowest states are too close to rank with confidence.", "The gap depends on the order: in r²SCAN and on the same k-points, another state, with opposed spins and no net moment, has a gap that is 0.08 eV wider.", "A distortion to a lower symmetry strains the crystal by up to 0.4% and shifts atoms by up to 0.03 Å, which is averaged out in the structure that is given."]}, "run_times": {"this_property": ["Our DFT code, r²SCAN single point with density of states (32 atoms, 80 k-points, 576-point k-mesh for the density of states, spin-polarised): 4.8 min on 16 vCPUs (AMD EPYC)."]}}